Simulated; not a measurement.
{"formula": "Ti6NbIn5", "space_group": "Cmmm", "property": "relaxed structure and formation energy", "method": {"name": "r²SCAN", "program": "dft", "known_error": "On alloys and other crystals with few anions or none in our tests, it missed measured formation enthalpies by 0.05 eV per atom and volumes by 1.5% on average. Its competing phases and elements may have used any of our builds. Put on one zero, their energies agreed within 0.13 meV per atom in nine of ten, but about one magnetic run in fifty ended in another state."}, "notes": ["The hull is built from a list of measured and predicted phases of these elements, in the same method. Most of those were relaxed by a learned potential and then loosely by DFT, which in a few left the potential's cell as it was.", "In our tests the cohesive energies of 22 transition metals missed by 0.4 eV per atom on average, and a compound carries its elements' errors in proportion.", "The states at the Fermi level are averaged over about 0.1 eV.", "A label such as Ti1 counts that element's sites, in the structure's order.", "The formation energy is relative to ω-Ti (lower in r²SCAN than its usual form), bcc Nb and tetragonal In.", "Our list of phases has no other structure of this formula, so none was compared.", "r²SCAN can give a metal moments that are too large, or that the real one lacks, and can choose the wrong order."], "structure": {"cell": {"a": 4.212, "b": 12.954, "c": 8.316}, "sites": [["Ti", "4k", 0, 0, 0.2325], ["Ti", "8n", 0, 0.3347, 0.2448], ["Nb", "2b", 0.5, 0, 0], ["In", "2c", 0.5, 0, 0.5], ["In", "4i", 0, 0.165, 0], ["In", "4j", 0, 0.1656, 0.5]], "relaxed_in": "r²SCAN", "before_relaxation": {"source": "a calculated one from the Alexandria database", "space_group": "Cmmm", "cell": {"a": 4.44, "b": 13.472, "c": 7.588}, "sites": [["Ti", "4k", 0, 0, 0.2394], ["Ti", "8n", 0, 0.3354, 0.2415], ["Nb", "2b", 0.5, 0, 0], ["In", "2c", 0.5, 0, 0.5], ["In", "4i", 0, 0.1615, 0], ["In", "4j", 0, 0.1681, 0.5]]}}, "values": {"formation_energy_eV_per_atom": -0.206, "energy_above_hull_meV_per_atom": 40, "cohesive_energy_eV_per_atom": 4.08, "band_gap_eV": 0.0, "states_at_fermi_level_per_eV_per_atom": 0.77, "unenhanced_sommerfeld_coefficient_mJ_per_K2_per_mol_of_atoms": 1.82, "density_g_per_cm3": 6.98, "volume_Å3_per_atom": 18.91, "magnetic_order": "antiferromagnetic", "kind_of_order_is_decided_in_this_method": true, "net_moment_μB_per_formula_unit": 0.0, "dimensions_of_bonding": 3, "is_polar": false, "nearest_neighbours_Å": {"Ti–Nb": 2.86, "Ti–In": 2.88, "In–In": 3.01}, "neighbours": {"Ti1": "2 Nb at 2.86 Å, 6 In (2 at 2.88, 2 at 3.06 and 2 at 3.09 Å) and 4 Ti at 3.00 Å [cuboctahedron]", "Ti2": "7 In at 2.93 to 3.05 Å, 1 Nb at 2.95 Å and 4 Ti (2 at 3.00 and 2 at 3.04 Å) [cuboctahedron]", "Nb": "8 Ti (4 at 2.86 and 4 at 2.95 Å) and 4 In at 3.00 Å [cuboctahedron]", "In1": "4 In at 3.01 Å and 8 Ti (4 at 3.01 and 4 at 3.06 Å) [cuboctahedron]", "In2": "8 Ti (2 at 2.88, 4 at 2.93 and 2 at 3.00 Å), 2 Nb at 3.00 Å and 2 In at 3.05 Å [cuboctahedron]", "In3": "8 Ti (4 at 2.99, 2 at 3.05 and 2 at 3.09 Å) and 4 In (2 at 3.01 and 2 at 3.04 Å) [cuboctahedron]"}, "lowest_mixture_of_other_formulas": [{"formula": "TiIn", "space_group": "P4/mmm", "share_of_atoms": 0.5, "formation_energy_eV_per_atom": -0.263, "structure_is_from": "the Materials Project"}, {"formula": "Ti3NbIn2", "space_group": "Cmmm", "share_of_atoms": 0.5, "formation_energy_eV_per_atom": -0.23, "structure_is_from": "Alexandria"}], "energy_above_that_mixture_meV_per_atom": 40}, "notes_on_the_results": {"notes": ["DFT reaches this structure both by itself and after a learned potential has taken the relaxation's first steps. No distortion of lower symmetry was looked for, except any that an order of spins or orbitals brings, so the crystal may be unstable against one."]}, "run_times": {"relaxation_and_ground_state": ["The learned potential PET-MAD, first guess at the structure, which DFT may not use (12 atoms): 16 s on 4 vCPUs (AMD EPYC).", "r²SCAN single point (12 atoms, 48 k-points, spin-polarised): 37 s on 4 vCPUs (AMD EPYC).", "r²SCAN single point, 3 runs (12 atoms, spin-polarised, light settings): from 25 s (300 k-points) to 33 s (240 k-points) on 16 vCPUs (AMD EPYC), summing to 88 s.", "r²SCAN relaxation, 10 runs: from 14 s (12 atoms, 72 k-points, spin-polarised, 5 steps) to 2.9 min (12 atoms, 384 k-points, spin-polarised, 11 steps) on 16 vCPUs (AMD EPYC), summing to 8.2 min.", "r²SCAN single point, 6 runs (12 atoms): from 14 s (225 k-points, light settings) to 29 s (384 k-points) on 4 vCPUs (AMD EPYC), summing to 2.0 min.", "r²SCAN single point, 67 runs (spin-polarised): from 7 s (12 atoms, 225 k-points, light settings) to 1.8 min (12 atoms, 240 k-points, light settings) on 16 vCPUs, summing to 35 min.", "r²SCAN single point with band energies (12 atoms, 400 k-points, bands at 187 k-points, spin-polarised): 54 s on 16 vCPUs (AMD EPYC).", "Together these used 12 vCPU-hours."]}}